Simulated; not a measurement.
{"formula": "MgTi4Zn5", "space_group": "P4/mmm", "property": "Bader charges", "method": {"name": "r²SCAN, with Bader's analysis of the density", "program": "our DFT code", "known_error": "In our tests on over 100 crystals, our DFT code's and VASP's mean charges of an element differed by 0.01 e in the median, and by about 0.3 e at most, in perchlorates, where our DFT code's match a calculation with all the electrons."}, "notes": ["Sites are numbered by element in the order of the structure's list, and are given only where an element's atoms differ by 0.05 e or more.", "A Bader charge is not an oxidation state: in a salt it's usually smaller, and in an alloy it also counts how the atoms share the space.", "Our own script averages the atoms' charges, and gives any maximum of the density on a bond between two like atoms of a non-metal or metalloid to those atoms.", "Electrons between the atoms, as in an electride, count as an atom's unless the density has a maximum there.", "The remaining notes are on the crystal's structure and ground state.", "r²SCAN can give a metal moments that are too large, or that the real one lacks, and can choose the wrong order."], "caution": "The crystal's structure or ground state is in some doubt; see the notes after the results.", "structure": {"cell": {"a": 2.861, "c": 19.112}, "sites": [["Mg", "1a", 0, 0, 0], ["Ti", "2g", 0, 0, 0.2015], ["Ti", "2g", 0, 0, 0.4008], ["Zn", "1d", 0.5, 0.5, 0.5], ["Zn", "2h", 0.5, 0.5, 0.1032], ["Zn", "2h", 0.5, 0.5, 0.3011]], "relaxed_in": "r²SCAN", "starting_structure": "a calculated one from the Alexandria database"}, "values": {"mean_charges_e": {"Mg": 1.51, "Ti": 1.03, "Zn": -1.12}, "charges_of_unlike_sites_e": {"Zn1": -1.03, "Zn2": -1.26, "Zn3": -1.03}, "mean_basin_volumes_Å3": {"Mg": 6.2, "Ti": 12.3, "Zn": 20.2}}, "ground_state": {"method": "r²SCAN", "program": "our DFT code", "energy_above_hull_meV_per_atom": 22, "magnetic_order": "antiferromagnetic", "kind_of_order_is_decided_in_this_method": false}, "notes_on_the_results": {"notes": ["The remaining notes are on the crystal's structure and ground state.", "The crystal's relaxation moved far from the starting structure.", "The magnetic order is undecided, since the lowest states are too close to rank with confidence."]}, "run_times": {"this_property": ["Our DFT code, r²SCAN single point with Bader charges (10 atoms, 576 k-points, spin-polarised): 39 s on 16 vCPUs (AMD EPYC)."]}}